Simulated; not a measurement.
{"formula": "MnGa2Se3S", "space_group": "P1", "property": "surface energy and band edges", "of": {"face": "(1 -1 0)", "terminations": ["Se, with GaSe at 0.11 Å beneath it as cut", "MnGaSeS, with GaSe at 1.93 Å beneath it as cut"]}, "method": {"name": "r²SCAN on a slab", "program": "dft"}, "notes": ["The cut breaks 4.7 Ga–Se (2.41 to 2.42 Å) and 2.4 Mn–Se (2.54 Å) bonds per nm², for the two new faces together.", "The slab's two sides differ, so its energy and stress are their means, and any pair of numbers is in the order of the terminations.", "The slab is bare and stoichiometric. A learned potential (PET-OMat) chose its cut.", "The remaining notes are on the crystal's structure and ground state.", "r²SCAN can choose the wrong magnetic order, or give one to a crystal that really has none."], "caution": "Some of these results are doubtful; see the notes after them.", "values": {"mean_surface_energy_J_per_m2": null, "ionisation_energy_eV": null, "electron_affinity_eV": null}, "structure": {"cell": {"a": 5.617, "b": 5.674, "c": 6.647, "alpha": 115.18, "beta": 114.21, "gamma": 90.54}, "sites": [["Mn", "1a", 0, 0, 0], ["Ga", "1a", 0.2412, 0.7315, 0.4869], ["Ga", "1a", 0.4842, 0.4854, 0.9931], ["Se", "1a", 0.104, 0.5861, 0.7231], ["Se", "1a", 0.6048, 0.1196, 0.7238], ["Se", "1a", 0.8573, 0.8676, 0.2614], ["S", "1a", 0.372, 0.3828, 0.2475]], "relaxed_in": "r²SCAN", "starting_structure": "a calculated one from the Open Quantum Materials Database", "slab": {"atoms": 70, "thickness_A": 20.1, "surface_cell": {"a": 6.68, "b": 13.04, "gamma": 102.6}}}, "ground_state": {"method": "r²SCAN", "program": "dft", "energy_above_hull_meV_per_atom": 4, "magnetic_order": "antiferromagnetic"}, "notes_on_the_results": {"notes": ["As cut, the slab has an electric field inside, from a polar cut or from charge that passes between its sides, and it wasn't relaxed. Another termination of this face needn't have one. Such a field tilts a slab's levels, and makes its energy depend on its thickness. So its figures are unreliable, and none is given as a value.", "The remaining notes are on the crystal's structure and ground state.", "Without a U, the gap in r²SCAN of a compound with moments on an open d shell can be several times too narrow."], "on_the_method": {"known_error": "None applies, since it gives no value."}}, "run_times": {"this_property": ["The learned potential PET-OMat, first guess at the structure, which DFT may not use (14 atoms): 7 s on 4 vCPUs (AMD EPYC).", "The learned potential PET-OMat, screening and relaxations of candidate slabs, 6 runs (at most 96 atoms): from 64 s (1 face) to 3.3 min (13 faces) on 16 vCPUs, summing to 11 min.", "r²SCAN single point, 33 runs (spin-polarised): from 9 s (14 atoms, 40 k-points) to 13 min (70 atoms, 54 k-points, cell with vacuum) on 16 vCPUs, summing to 1.8 h.", "r²SCAN single point (14 atoms, 30 k-points, spin-polarised): 33 s on 4 vCPUs (Intel Xeon).", "r²SCAN relaxation in a fixed cell, 2 runs (4 k-points, spin-polarised, cell with vacuum): 4.1 min (56 atoms, 12 steps) and 4.1 min (84 atoms, 7 steps) on 16 vCPUs (AMD EPYC).", "r²SCAN single point with band energies (84 atoms, 9 k-points, bands at 14 k-points, spin-polarised, cell with vacuum): 6.0 min on 16 vCPUs (AMD EPYC).", "r²SCAN single point with band energies (14 atoms, 24 k-points, bands at 1 k-point, spin-polarised): 34 s on 4 vCPUs (AMD EPYC).", "HSE06 single point with band energies (14 atoms, 24 k-points, bands at 5 k-points, spin-polarised): 55 s on 16 vCPUs (AMD EPYC).", "HSE06 single point (56 atoms, 4 k-points, spin-polarised, cell with vacuum): 11 min on 16 vCPUs (AMD EPYC).", "Together these used 39 vCPU-hours.", "These runs were for 9 cuts of its faces together."]}}